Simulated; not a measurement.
{"formula": "Ti8MoGa2", "space_group": "Immm", "property": "altermagnetism and spin splitting", "method": {"name": "r²SCAN", "program": "dft", "known_error": "Its classing of a given order agreed with a second analysis for all 137 antiferromagnets in our tests, so it is as sure as the calculated order and structure."}, "notes": ["The remaining notes are on the crystal's structure and ground state.", "r²SCAN can give a metal moments that are too large, or that the real one lacks, and can choose the wrong order."], "values": {"is_altermagnet": false, "largest_spin_moment_within_a_sphere_μB": 0.97}, "structure": {"cell": {"a": 4.631, "b": 6.076, "c": 13.135}, "sites": [["Ti", "4g", 0, 0.2649, 0], ["Ti", "4i", 0, 0, 0.1733], ["Ti", "8l", 0, 0.2296, 0.3615], ["Mo", "2b", 0, 0.5, 0.5], ["Ga", "4j", 0.5, 0, 0.3131]], "relaxed_in": "r²SCAN", "starting_structure": "a calculated one from the Alexandria database"}, "ground_state": {"method": "r²SCAN", "program": "dft", "energy_above_hull_meV_per_atom": 80, "magnetic_order": "antiferromagnetic"}, "notes_on_the_results": {"notes": ["In the calculated order, spins are opposed in all of the Ti2–Ti2 pairs at 4.32 Å and in none at 4.55 Å. An element's sites are numbered as they come in the structure. The real crystal's pattern can be another.", "It isn't an altermagnet, since a translation takes one spin's atoms to the other's, which makes the two spins' bands the same at every k-point. None of the orders that were searched is one."]}}